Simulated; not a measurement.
{"defect": "interstitial O", "place": "0.1 Å into the amorphous InGaZn₄O₇ from interface 2, amorphous InGaZn₄O₇ over amorphous HfO₂", "stack": "amorphous HfO₂ on amorphous InGaZn₄O₇", "series": ["interstitial O in a stack of amorphous HfO₂ on amorphous InGaZn₄O₇, by its depth at interface 2, amorphous InGaZn₄O₇ over amorphous HfO₂"], "model": "The clean cell has 263 atoms and is 11.0 × 11.0 Å in the plane. It repeats 14 Å of amorphous InGaZn₄O₇ and 12 Å of amorphous HfO₂, with no vacuum. The periodic stack has 14 Å of amorphous InGaZn₄O₇ and 12 Å of amorphous HfO₂, with two abrupt interfaces and no hydrogen. Both glasses were melted and quenched together, with walls to keep their cations from mixing, on the learned potential NEP89, and then annealed on the learned potential PET-MAD, while a restraint kept the layers from polarising along the normal. This one was chosen from 10 that r²SCAN relaxed, by their energies, gaps, built-in fields and odd coordinations. r²SCAN aged it by keeping whichever of 560 local disturbances lowered it, and relaxed its atoms and its period at a fixed area. It is one model of many possible local structures.", "method": "Plane-wave PAW DFT in our DFT code, with waves that fade out about a cutoff of 510 eV and end at 561, the one k-point (¼, ¼, ¼) and 0.01 eV of Gaussian smearing. The meta-GGA r²SCAN and the screened hybrid HSE06 each relaxed all the atoms, at a fixed lattice. The learned potential PET-MAD, which knows no charge, relaxed 80 starts near this site and proposed 32 forms. Rough neutral single points, and then the relaxed states' orbitals, suggested which charges could be stable with the Fermi level between about -0.2 and 4.1 eV on HSE06's scale below. No charge past ±4 was tried, nor past ±2 in a cell that differs from the clean one only by an O atom or an added H. r²SCAN relaxed the likeliest forms, and some that were built by rule, with the charge +2, +1, 0, −1 or −2. In each charge that it held, it also relaxed any new form among the lowest two that another learned potential found from those forms and 32 or more distortions. That search had two rounds, whose starts and forms are counted together, repeats included. The second had more and other distortions, and handed up to twice as many forms to r²SCAN. HSE06 relaxed the lowest of them and further starts, with the charge +2, +1, 0, −1 or −2. Each charge's lowest state was then solved again, in every functional, with a free spin and a search for lower electronic states. A charge counts only if it stays at the defect. Its periodic images are removed by this study's own solution of Komsa and Pasquarello's model, with a Gaussian charge and a fitted dipole between layers of calculated permittivity, lined up at the far atoms. As a check, HSE06 relaxed each state again in a cell of twice the area, without that search. A layer's band edges are calculated apart, in the same functional on a k-mesh, and lined up by the potential at its inner atoms. They are the bulk material's, and lack a thin layer's confinement, though a monolayer's are those of the lone sheet. A crystal's have r²SCAN's shift from spin–orbit coupling, which nothing else has, and a glass's lie in the tails of its bands. No energy has vibrations or temperature.", "known_errors": "Against 10 measured levels of dangling bonds at Si and SiC under SiO₂, HSE06 was 0.58 eV off on average (28% of the gap). That failed our check, as it did no better between like cases than predicting no change. On Si its +1/0 levels were on average 0.31 eV too low (28%), and its 0/−1 levels 0.13 eV too high (12%). On SiC those of a C adatom over a second-layer C, which may not be the measured centre, were 2.01 eV too high (62%). Against 46 measured levels of main-group defects in bulk crystals, placed in the middle of such stacks' channels, HSE06 gave a value for 43, and was 0.13 eV off on average (7% of the gap). That missed our marks, but beat predicting no change between like cases. Against 24 measured levels of transition metals placed likewise, HSE06 was 0.18 eV off on average (13% of the gap). That passed our check. Against 9 measured levels in insulators, which are less surely assigned, HSE06 gave a value for 7, and was 0.54 eV off on average (8% of the insulator's calculated gap), mostly too low. That missed our marks, but beat predicting no change between like cases. Against 36 measured valence offsets at insulators, HSE06 was 0.73 eV off on average (36% of their size), mostly too low. That missed our marks, but beat predicting no change between like cases. HSE06's isotropic hyperfine couplings were a median of 22% from 9 measured ones. That missed our marks, but beat predicting no change between like cases. A 4×4 k-mesh moved r²SCAN's formation energies of seven defects by up to 0.03 eV (about 1%) in a stack on Si that is 12 Å wide, and a Si vacancy's by 0.18 eV (about 5%) in one of 11 Å. The search for forms had one round unless the method says two, and it can miss a lower one, above all in a glass. After one round, a harder search put some charge over 0.1 eV lower in r²SCAN in 18 of 70 random defects, by 0.55 eV on average (19% of those formation energies) and up to 1.3. After two, a third round did so in 8 of 50 others, by 0.47 eV on average (23% of those formation energies) and up to 1.0. A state with fewer than two unpaired electrons had our DFT code's light search for lower electronic states, and its standard one lowered none of 180 such states. In 139 defects, VASP's r²SCAN levels on the same structures differed by 0.02 eV on average (0.8% of the first layer's HSE06 gap).", "notes": ["A cell of twice the area moves HSE06's energy of charge −2 by +0.15 eV, so the values aren't converged to better than that.", "A level within about 1 eV of an edge of amorphous InGaZn₄O₇ may be that of a carrier which the glass traps by itself, beside the defect."], "conventions": "Edges, levels and orbitals count from each functional's own valence edge of amorphous InGaZn₄O₇, where that layer comes nearest to the defect. A formation energy has the Fermi level there, and exchanges atoms with O₂ molecules. Atoms keep their numbers in the clean stack. The near atoms' places count from the defect's centre, with z across the layers. Each is at its periodic image nearest that, so a bond may cross the cell's edge. An IAO charge is an atom's charge in our DFT code's intrinsic atomic orbitals. A distortion includes any shift of whole layers against each other, which so small a cell can exaggerate.", "band_edges_eV": {"HSE06": {"amorphous InGaZn₄O₇": {"valence": 0.0, "conduction": 2.47}, "amorphous HfO₂": {"valence": -0.02, "conduction": 5.53}}, "HISS": {"amorphous InGaZn₄O₇": {"valence": 0.0, "conduction": 3.4}, "amorphous HfO₂": {"valence": -0.05, "conduction": 6.3}}, "TASK": {"amorphous InGaZn₄O₇": {"valence": 0.0, "conduction": 2.25}, "amorphous HfO₂": {"valence": -0.2, "conduction": 5.12}}, "r²SCAN": {"amorphous InGaZn₄O₇": {"valence": 0.0, "conduction": 1.32}, "amorphous HfO₂": {"valence": -0.13, "conduction": 4.31}}}, "lowest held charges as the Fermi level rises through the gap of amorphous InGaZn₄O₇": {"HSE06": ["+2", "+1", "0", "−2"], "HISS": ["+2", "+1", "0", "−2"], "TASK": ["+1", "−2"], "r²SCAN": ["+1", "−2"]}, "charge_transition_levels": [{"charges": "+2/+1", "eV": {"HSE06": 0.4, "HISS": 0.83, "TASK": -0.72, "r²SCAN": -0.56}, "against amorphous InGaZn₄O₇": {"in the gap": ["HSE06", "HISS"], "under the valence edge": ["TASK", "r²SCAN"]}, "in_HSE06": {"both_charges_can_be_the_lowest": true, "mass_weighted_distortion_angstrom_root_u": 10.3, "note": "The two charges differ in their bonds, so the distortion and any relaxation energy include that rebonding, which may have a barrier.", "from the edges of amorphous InGaZn₄O₇, eV": {"over_valence": 0.4, "under_conduction": 2.07}, "from the edges of amorphous HfO₂, eV": {"over_valence": 0.42, "under_conduction": 5.14}, "eV in a cell of twice the area": 0.39}}, {"charges": "+1/0", "eV": {"HSE06": 1.72, "HISS": 2.04, "TASK": 1.11, "r²SCAN": 0.86}, "against amorphous InGaZn₄O₇": {"in the gap": ["HSE06", "HISS", "TASK", "r²SCAN"]}, "in_HSE06": {"both_charges_can_be_the_lowest": true, "mass_weighted_distortion_angstrom_root_u": 20.3, "note": "The two charges differ in their bonds, so the distortion and any relaxation energy include that rebonding, which may have a barrier.", "from the edges of amorphous InGaZn₄O₇, eV": {"over_valence": 1.72, "under_conduction": 0.75}, "from the edges of amorphous HfO₂, eV": {"over_valence": 1.74, "under_conduction": 3.81}, "at the fixed atoms of charge +1": {"vertical_level_eV": 3.29, "relaxation_energy_eV": 1.57}, "eV in a cell of twice the area": 1.76}}, {"charges": "+1/−2", "eV": {"HSE06": 1.75, "HISS": 2.2, "TASK": 0.8, "r²SCAN": 0.79}, "against amorphous InGaZn₄O₇": {"in the gap": ["HSE06", "HISS", "TASK", "r²SCAN"]}}, {"charges": "0/−1", "eV": {"HSE06": 2.32, "HISS": 2.93, "TASK": 1.07, "r²SCAN": 1.15}, "against amorphous InGaZn₄O₇": {"in the gap": ["HSE06", "HISS", "TASK", "r²SCAN"]}, "in_HSE06": {"both_charges_can_be_the_lowest": false, "mass_weighted_distortion_angstrom_root_u": 19.0, "note": "The two charges differ in their bonds, so the distortion and any relaxation energy include that rebonding, which may have a barrier.", "from the edges of amorphous InGaZn₄O₇, eV": {"over_valence": 2.32, "under_conduction": 0.15}, "from the edges of amorphous HfO₂, eV": {"over_valence": 2.34, "under_conduction": 3.21}, "eV in a cell of twice the area": 2.35}}, {"charges": "0/−2", "eV": {"HSE06": 1.76, "HISS": 2.28, "TASK": 0.64, "r²SCAN": 0.76}, "against amorphous InGaZn₄O₇": {"in the gap": ["HSE06", "HISS", "TASK", "r²SCAN"]}, "in_HSE06": {"both_charges_can_be_the_lowest": true, "mass_weighted_distortion_angstrom_root_u": 17.6, "note": "The two charges differ in their bonds, so the distortion and any relaxation energy include that rebonding, which may have a barrier.", "from the edges of amorphous InGaZn₄O₇, eV": {"over_valence": 1.76, "under_conduction": 0.71}, "from the edges of amorphous HfO₂, eV": {"over_valence": 1.78, "under_conduction": 3.78}, "eV in a cell of twice the area": 1.81}}, {"charges": "−1/−2", "eV": {"HSE06": 1.2, "HISS": 1.63, "TASK": 0.2, "r²SCAN": 0.37}, "against amorphous InGaZn₄O₇": {"in the gap": ["HSE06", "HISS", "TASK", "r²SCAN"]}, "in_HSE06": {"both_charges_can_be_the_lowest": false, "mass_weighted_distortion_angstrom_root_u": 10.1, "note": "The two charges differ in their bonds, so the distortion and any relaxation energy include that rebonding, which may have a barrier.", "from the edges of amorphous InGaZn₄O₇, eV": {"over_valence": 1.2, "under_conduction": 1.27}, "from the edges of amorphous HfO₂, eV": {"over_valence": 1.22, "under_conduction": 4.34}, "at the fixed atoms of charge −1": {"vertical_level_eV": 3.29, "relaxation_energy_eV": 2.09}, "eV in a cell of twice the area": 1.28}}], "U = E(q+1) + E(q−1) − 2E(q), in eV, by q": {"+1": {"HSE06": 1.32, "HISS": 1.21, "TASK": 1.83, "r²SCAN": 1.42}, "0": {"HSE06": 0.6, "HISS": 0.89, "TASK": -0.04, "r²SCAN": 0.29}, "−1": {"HSE06": -1.12, "HISS": -1.3, "TASK": -0.86, "r²SCAN": -0.78}}, "charge_states": [{"charge": "+2", "formation_energy_eV": {"HSE06": -1.38, "HISS": -2.23, "r²SCAN": 0.33}, "in_HSE06": {"net_spin_moment_mu_B": 0, "atoms": [{"atom": "O264", "bonds_angstrom": {"O255": 1.414, "O99": 1.441}, "bond_angles_degrees": [102.1], "iao_charge": 0.0}, {"atom": "Zn54", "bonds_angstrom": {"O206": 1.949, "O260": 1.975, "O99": 1.993, "O69": 2.065}, "bond_angles_degrees": [80.5, 84.1, 90.3, 126.5, 128.2, 141.7], "iao_charge": 1.53, "iao_charge_in_the_clean_stack": 1.54}, {"atom": "O255", "bonds_angstrom": {"O264": 1.414, "Hf147": 2.288, "Hf151": 2.332}, "bond_angles_degrees": [91.4, 133.1, 133.7], "iao_charge": -0.47, "iao_charge_in_the_clean_stack": -0.86}], "new_bonds_angstrom": {"Ga3–O67": 2.17, "O99–O264": 1.44, "Hf171–O227": 2.65, "O255–O264": 1.41}, "broken_bonds_angstrom": {"Zn54–O255": 2.41}, "largest_move_of_a_host_atom_angstrom": {"within 5 Å": 0.46, "beyond": 0.28}, "included_correction_for_periodic_images_eV": 0.12, "near_atoms_angstrom": {"O263": [0.12, -1.23, -0.41], "Zn30": [-1.31, 0.2, 1.32], "Hf151": [0.4, -0.1, -2.07], "O126": [0.62, -0.19, 2.13], "O231": [-2.14, 1.05, -0.3], "O260": [-0.03, 1.99, -1.74], "In18": [0.79, -2.12, 1.44], "O255": [2.49, 0.65, -1.36], "O226": [-2.02, -1.63, 1.35], "O207": [-1.45, -0.79, -2.44], "Hf148": [-1.64, -2.43, -0.62], "Zn57": [-1.3, 2.83, -0.44], "O264": [2.92, 1.43, -0.25], "O134": [-1.8, 1.64, 2.45], "Ga2": [2.11, 0.71, 2.67], "Zn27": [-0.26, 2.75, 2.57], "Zn54": [1.73, 2.82, -2.05], "O99": [3.34, 2.64, -0.89], "Hf147": [4.51, 0.92, -2.4], "O69": [3.13, 2.35, -3.49], "O206": [0.97, 3.94, -3.45]}}, "change of HSE06's formation energy in a cell of twice the area, eV": 0.02}, {"charge": "+1", "formation_energy_eV": {"HSE06": -0.98, "HISS": -1.41, "r²SCAN": -0.23}, "in_HSE06": {"net_spin_moment_mu_B": 1, "atoms": [{"atom": "O264", "bonds_angstrom": {"O255": 1.307, "Hf151": 2.269}, "bond_angles_degrees": [68.4], "iao_charge": -0.18}, {"atom": "O255", "bonds_angstrom": {"O264": 1.307, "Hf151": 2.163, "Hf147": 2.407}, "bond_angles_degrees": [77.4, 125.3, 153.5], "iao_charge": -0.22, "iao_charge_in_the_clean_stack": -0.86}, {"atom": "Zn54", "bonds_angstrom": {"O260": 1.991, "O99": 2.041, "O69": 2.078, "O206": 2.117}, "bond_angles_degrees": [77.3, 77.6, 79.8, 113.8, 134.4, 144.0], "iao_charge": 1.52, "iao_charge_in_the_clean_stack": 1.54}, {"atom": "O94", "bonds_angstrom": {"Hf171": 1.92, "Hf147": 1.971}, "bond_angles_degrees": [135.6], "iao_charge": -0.7, "iao_charge_in_the_clean_stack": -0.71}, {"atom": "Hf178", "bonds_angstrom": {"O258": 2.041, "O194": 2.066, "O205": 2.094, "O224": 2.136, "O229": 2.147, "O72": 2.266, "O237": 2.274}, "iao_charge": 1.52, "iao_charge_in_the_clean_stack": 1.52}], "new_bonds_angstrom": {"Hf151–O231": 2.53, "Hf151–O264": 2.27, "Hf171–O227": 2.61, "O255–O264": 1.31}, "broken_bonds_angstrom": {"Zn54–O255": 2.64, "O94–Hf178": 3.11}, "largest_move_of_a_host_atom_angstrom": {"within 5 Å": 0.51, "beyond": 0.38}, "hirshfeld_spins": {"O264": 0.55, "O255": 0.4}, "hyperfine_couplings_MHz": [{"atom": "O264", "isotope": "O-17", "isotropic": -48.2, "principal_values": [-252.7, 51.2, 57.0]}, {"atom": "O255", "isotope": "O-17", "isotropic": -43.7, "principal_values": [-195.1, 29.5, 34.6]}, {"atom": "O69", "isotope": "O-17", "isotropic": -3.0, "principal_values": [-6.0, -1.5, -1.5]}, {"atom": "O263", "isotope": "O-17", "isotropic": -1.5, "principal_values": [-3.9, -0.5, -0.2]}], "localised_orbitals": [{"eV": 3.01, "spin": "down", "filling": 0.0, "share_on_the_near_atoms": 0.96, "largest_shares": {"O264": 0.52, "O255": 0.37}}], "included_correction_for_periodic_images_eV": 0.04, "near_atoms_angstrom": {"O263": [0.05, -1.43, -0.46], "Zn30": [-1.27, 0.12, 1.26], "O264": [1.82, 0.54, -0.45], "O231": [-1.69, 0.82, -0.57], "Hf151": [0.24, -0.04, -1.96], "O126": [0.6, -0.27, 2.12], "In18": [0.75, -2.2, 1.42], "O260": [0.15, 2.13, -1.81], "O255": [2.34, 0.34, -1.63], "O226": [-2.05, -1.68, 1.37], "Hf148": [-1.71, -2.49, -0.62], "Zn57": [-1.18, 2.8, -0.5], "O207": [-1.51, -1.02, -2.56], "O134": [-1.88, 1.59, 2.31], "Ga2": [2.07, 0.68, 2.62], "Zn27": [-0.33, 2.69, 2.55], "Zn54": [1.97, 2.95, -1.86], "O99": [3.77, 2.48, -1.01], "Hf147": [4.54, 1.02, -2.32], "O224": [3.67, -0.33, -3.71], "O69": [3.1, 2.36, -3.5], "O206": [1.04, 3.99, -3.45], "O229": [-4.86, -0.52, -2.95], "Hf171": [-3.99, 3.32, -3.58], "O94": [-5.27, 1.89, -3.63], "O205": [-3.92, 0.06, -5.54], "O72": [3.64, -2.24, -5.6], "O237": [5.48, -2.84, -3.71], "Hf178": [5.34, -0.92, -4.91], "O194": [4.38, 0.41, -6.17], "O258": [-4.84, -2.29, -6.18]}}, "change of HSE06's formation energy in a cell of twice the area, eV": 0.01, "higher_forms_without_the_electronic_search": {"r²SCAN": [{"eV_higher": 0.73, "net_spin_moment_mu_B": 1, "new_bonds_angstrom": {"Zn30–O264": 2.27, "Zn60–O74": 2.14, "Zn65–O126": 2.08, "Hf151–O264": 2.31, "O263–O264": 1.35}, "broken_bonds_angstrom": {"Zn30–O126": 3.71, "Zn60–O223": 2.67, "Zn65–O221": 2.75, "O119–Hf171": 3.03, "Hf147–O229": 2.85, "Hf166–O207": 2.92}}, {"eV_higher": 1.09, "net_spin_moment_mu_B": 1, "new_bonds_angstrom": {"In17–O264": 2.32, "O99–O264": 1.4}}]}}, {"charge": "0", "formation_energy_eV": {"HSE06": 0.74, "HISS": 0.63, "r²SCAN": 0.63}, "in_HSE06": {"net_spin_moment_mu_B": 0, "atoms": [{"atom": "O264", "bonds_angstrom": {"O263": 1.451, "Zn30": 2.039, "Hf151": 2.158}, "bond_angles_degrees": [76.4, 112.4, 135.3], "iao_charge": -0.56}, {"atom": "Zn30", "bonds_angstrom": {"O134": 1.873, "O231": 1.935, "O226": 1.935, "O264": 2.039}, "bond_angles_degrees": [94.2, 94.2, 104.3, 118.6, 121.1, 121.7], "iao_charge": 1.49, "iao_charge_in_the_clean_stack": 1.5}, {"atom": "O126", "bonds_angstrom": {"Ga2": 1.825, "In18": 2.019, "Zn65": 2.038}, "bond_angles_degrees": [93.1, 107.4, 139.1], "iao_charge": -0.97, "iao_charge_in_the_clean_stack": -0.95}, {"atom": "Zn65", "bonds_angstrom": {"O74": 1.927, "O215": 2.018, "O222": 2.035, "O126": 2.038}, "bond_angles_degrees": [81.0, 92.9, 107.7, 109.5, 121.8, 147.3], "iao_charge": 1.5, "iao_charge_in_the_clean_stack": 1.48}, {"atom": "O221", "bonds_angstrom": {"Ga8": 1.843, "Ga1": 1.871, "Zn23": 2.0}, "bond_angles_degrees": [98.6, 117.2, 131.3], "iao_charge": -0.93, "iao_charge_in_the_clean_stack": -0.97}, {"atom": "O119", "bonds_angstrom": {"Hf165": 2.023, "Hf152": 2.055, "Hf180": 2.092}, "bond_angles_degrees": [97.4, 125.3, 137.1], "iao_charge": -0.76, "iao_charge_in_the_clean_stack": -0.77}, {"atom": "Hf171", "bonds_angstrom": {"O94": 1.912, "O75": 2.053, "O88": 2.062, "O248": 2.096, "O247": 2.127, "O202": 2.799}, "iao_charge": 1.52, "iao_charge_in_the_clean_stack": 1.5}], "new_bonds_angstrom": {"Ga3–O67": 2.16, "Zn30–O264": 2.04, "Zn65–O126": 2.04, "Hf151–O264": 2.16, "O263–O264": 1.45}, "broken_bonds_angstrom": {"Zn30–O126": 3.62, "Zn65–O221": 2.92, "O119–Hf171": 3.05}, "largest_move_of_a_host_atom_angstrom": {"within 5 Å": 1.16, "beyond": 0.56}, "localised_orbitals": [{"eV": 0.18, "spin": "both", "filling": 1.0, "share_on_the_near_atoms": 0.77, "largest_shares": {"O264": 0.25, "O231": 0.15, "O263": 0.12, "O255": 0.1}}], "included_correction_for_periodic_images_eV": -0.01, "near_atoms_angstrom": {"O264": [0.0, 0.0, 0.0], "O263": [0.25, -1.4, -0.29], "Zn30": [-1.69, 0.27, 1.11], "Hf151": [0.47, 0.0, -2.11], "O260": [-0.19, 2.06, -1.77], "O255": [2.23, 0.57, -1.57], "O207": [-1.52, -0.86, -2.19], "O226": [-2.02, -1.62, 1.33], "O231": [-2.59, 1.31, -0.26], "In18": [0.77, -2.34, 1.6], "Hf148": [-1.74, -2.44, -0.61], "O126": [1.33, -0.81, 2.78], "Zn57": [-1.43, 2.87, -0.48], "O134": [-1.62, 1.42, 2.59], "Ga2": [2.33, 0.72, 2.69], "Zn54": [1.78, 2.64, -1.82], "Zn27": [-0.23, 2.7, 2.52], "O248": [-2.71, 1.86, -3.14], "Zn65": [2.46, -1.58, 4.29], "O202": [-5.01, 1.41, -1.3], "O215": [3.01, 0.35, 4.45], "O222": [2.98, -3.48, 3.76], "Zn23": [4.94, 0.15, 3.59], "Hf171": [-4.46, 2.91, -3.6], "Hf180": [-3.39, -5.43, -1.3], "O74": [1.67, -2.16, 5.95], "O88": [-4.82, 4.11, -1.96], "O94": [5.34, 1.45, -3.88], "O119": [-3.68, -5.15, -3.35], "Ga1": [-4.4, -2.61, 5.02], "O221": [5.29, -1.28, 4.94], "O75": [-3.76, 3.32, -5.49], "Hf165": [-2.56, -5.2, -5.03], "Hf152": [5.27, -4.92, -3.29], "O247": [5.12, 4.28, -4.4], "Ga8": [5.01, -0.29, 6.47]}}, "change of HSE06's formation energy in a cell of twice the area, eV": 0.05, "higher_forms_without_the_electronic_search": {"HSE06": [{"eV_higher": 0.23, "net_spin_moment_mu_B": 0, "new_bonds_angstrom": {"Ga2–O264": 1.93, "In17–O264": 2.31, "Zn23–O264": 2.18, "O249–O264": 1.47}, "broken_bonds_angstrom": {"Ga2–O249": 2.49, "In17–O249": 3.27, "Zn23–O249": 2.59}}], "r²SCAN": [{"eV_higher": 0.14, "net_spin_moment_mu_B": 0, "new_bonds_angstrom": {"Ga2–O264": 1.93, "In17–O264": 2.31, "In18–O249": 2.48, "Zn23–O264": 2.18, "Zn65–O249": 2.29, "O249–O264": 1.5}, "broken_bonds_angstrom": {"Ga2–O249": 2.51, "In17–O249": 3.29, "Zn23–O249": 2.61}}, {"eV_higher": 0.25, "net_spin_moment_mu_B": 0, "new_bonds_angstrom": {"Zn54–O264": 2.14, "Zn65–O126": 2.05, "Hf151–O264": 2.16, "O255–O264": 1.49}, "broken_bonds_angstrom": {"Zn30–O126": 3.66, "Zn54–O255": 2.53, "Zn65–O221": 2.93}}, {"eV_higher": 0.31, "net_spin_moment_mu_B": 0, "new_bonds_angstrom": {"Ga2–O264": 1.89, "In18–O264": 2.26, "Zn52–O126": 2.1, "O249–O264": 1.47}, "broken_bonds_angstrom": {"Ga2–O249": 2.77, "Ga3–O67": 2.77, "In18–O126": 2.5}}, {"eV_higher": 0.42, "net_spin_moment_mu_B": 0, "new_bonds_angstrom": {"Ga2–O264": 2.08, "Ga8–O215": 2.04, "Zn30–O264": 2.12, "Zn51–O93": 2.21, "Zn60–O74": 2.11, "Zn65–O126": 1.99, "O263–O264": 1.5}, "broken_bonds_angstrom": {"Ga2–O215": 3.36, "Zn30–O126": 3.6, "Zn60–O223": 2.69, "Zn65–O221": 2.88, "O119–Hf171": 3.06, "Hf166–O207": 3.0}}, {"eV_higher": 0.84, "net_spin_moment_mu_B": 0, "new_bonds_angstrom": {"In17–O264": 2.13, "O99–O264": 1.46, "Hf147–O264": 2.23}, "broken_bonds_angstrom": {"O119–Hf171": 3.05}}, {"eV_higher": 1.02, "net_spin_moment_mu_B": 2, "new_bonds_angstrom": {"Ga2–O264": 1.95, "Ga8–O215": 2.04, "Zn30–O264": 2.07, "Zn51–O93": 2.22, "Zn60–O74": 2.17, "Zn65–O126": 1.99, "Hf151–O264": 2.44}, "broken_bonds_angstrom": {"Ga2–O215": 3.37, "Zn30–O126": 3.42, "Zn51–O226": 2.49, "Zn60–O223": 2.57, "Zn65–O221": 2.95}}]}}, {"charge": "−1", "formation_energy_eV": {"HSE06": 3.06, "HISS": 3.56, "r²SCAN": 1.78}, "in_HSE06": {"net_spin_moment_mu_B": 1, "atoms": [{"atom": "O264", "bonds_angstrom": {"Ga2": 1.841, "Hf151": 2.143}, "bond_angles_degrees": [149.6], "iao_charge": -0.73}, {"atom": "O255", "bonds_angstrom": {"Hf151": 2.01, "Zn54": 2.165, "Hf147": 2.176}, "bond_angles_degrees": [88.0, 93.1, 171.0], "iao_charge": -0.61, "iao_charge_in_the_clean_stack": -0.86}, {"atom": "Ga2", "bonds_angstrom": {"O121": 1.823, "O264": 1.841, "O126": 1.862, "O249": 1.906}, "bond_angles_degrees": [90.8, 104.8, 110.2, 113.7, 116.3, 120.5], "iao_charge": 1.02, "iao_charge_in_the_clean_stack": 1.0}, {"atom": "O215", "bonds_angstrom": {"Zn65": 1.941, "Zn63": 1.945, "Zn23": 1.993, "Ga8": 2.047}, "bond_angles_degrees": [85.4, 94.6, 96.9, 116.5, 127.1, 129.1], "iao_charge": -1.25, "iao_charge_in_the_clean_stack": -1.18}, {"atom": "Zn23", "bonds_angstrom": {"O249": 1.968, "O107": 1.973, "O215": 1.993, "O221": 2.054}, "bond_angles_degrees": [78.4, 98.9, 104.8, 109.1, 122.4, 129.2], "iao_charge": 1.51, "iao_charge_in_the_clean_stack": 1.51}, {"atom": "O189", "bonds_angstrom": {"Zn38": 1.969, "In17": 2.072, "In12": 2.158}, "bond_angles_degrees": [112.3, 123.6, 123.7], "iao_charge": -1.09, "iao_charge_in_the_clean_stack": -1.08}, {"atom": "Zn30", "bonds_angstrom": {"O134": 1.863, "O231": 1.899, "O226": 1.899}, "bond_angles_degrees": [109.6, 117.5, 130.9], "iao_charge": 1.48, "iao_charge_in_the_clean_stack": 1.5}, {"atom": "O126", "bonds_angstrom": {"Ga2": 1.862, "Zn65": 1.986, "In18": 2.047}, "bond_angles_degrees": [107.0, 117.2, 122.3], "iao_charge": -0.99, "iao_charge_in_the_clean_stack": -0.95}], "new_bonds_angstrom": {"Ga2–O264": 1.84, "Ga3–O67": 2.15, "Ga8–O215": 2.05, "Zn51–O93": 2.26, "Zn65–O126": 1.99, "Hf151–O264": 2.14}, "broken_bonds_angstrom": {"Ga2–O215": 3.49, "Zn23–O189": 2.53, "Zn30–O126": 3.93, "Zn65–O221": 3.13, "O70–Hf151": 3.02}, "largest_move_of_a_host_atom_angstrom": {"within 5 Å": 1.16, "beyond": 0.84}, "hirshfeld_spins": {"O255": 0.55, "O264": 0.38}, "hyperfine_couplings_MHz": [{"atom": "O255", "isotope": "O-17", "isotropic": -63.3, "principal_values": [-256.6, 32.2, 34.4]}, {"atom": "O264", "isotope": "O-17", "isotropic": -72.2, "principal_values": [-202.6, -7.2, -6.8]}, {"atom": "Ga2", "isotope": "Ga-69", "isotropic": -49.7, "principal_values": [-54.2, -53.1, -41.8]}, {"atom": "O224", "isotope": "O-17", "isotropic": -15.0, "principal_values": [-26.7, -9.2, -9.2]}], "localised_orbitals": [{"eV": 3.03, "spin": "down", "filling": 0.0, "share_on_the_near_atoms": 0.89, "largest_shares": {"O255": 0.48, "O264": 0.33}}], "included_correction_for_periodic_images_eV": -0.02, "near_atoms_angstrom": {"O263": [0.06, -1.52, -0.25], "O264": [1.29, 0.84, 0.11], "Hf151": [0.46, -0.12, -1.61], "O231": [-2.02, 0.96, -0.46], "Zn30": [-2.13, 0.19, 1.27], "O260": [-0.03, 1.95, -1.9], "Ga2": [2.08, 0.72, 1.77], "In18": [0.73, -2.32, 1.56], "O207": [-1.41, -0.97, -2.41], "O255": [2.39, 0.4, -1.78], "Zn57": [-1.21, 2.77, -0.52], "O226": [-2.15, -1.7, 1.39], "Hf148": [-1.73, -2.54, -0.53], "O126": [1.42, -0.76, 2.69], "O134": [-1.76, 1.49, 2.56], "Zn27": [-0.25, 2.63, 2.52], "Zn54": [1.93, 2.51, -1.88], "O121": [1.7, 2.31, 2.58], "O249": [3.84, 0.01, 1.83], "O189": [-4.27, 0.24, 2.16], "Zn38": [-4.0, -1.71, 2.17], "Hf147": [4.45, 0.9, -2.29], "Zn65": [2.35, -1.54, 4.26], "In12": [-3.48, 1.56, 3.68], "In17": [5.42, 0.85, 0.68], "Zn23": [4.65, 0.19, 3.61], "O215": [3.22, 0.03, 4.99], "Zn63": [2.4, 1.43, 6.07], "O107": [5.49, 1.86, 4.23], "O221": [5.42, -1.27, 4.84], "Ga8": [4.76, -0.3, 6.31]}}, "change of HSE06's formation energy in a cell of twice the area, eV": 0.07, "higher_forms_without_the_electronic_search": {"HSE06": [{"eV_higher": 0.07, "net_spin_moment_mu_B": 1, "new_bonds_angstrom": {"Ga2–O264": 1.94, "Ga3–O67": 2.16, "Ga8–O215": 2.04, "Zn30–O264": 2.12, "Zn51–O93": 2.25, "Zn65–O126": 1.97, "Hf151–O264": 2.58}, "broken_bonds_angstrom": {"Ga2–O215": 3.34, "Zn30–O126": 3.47, "Zn65–O221": 2.99}}], "r²SCAN": [{"eV_higher": 0.04, "net_spin_moment_mu_B": 1, "new_bonds_angstrom": {"Ga2–O264": 1.94, "Ga8–O215": 2.04, "Zn30–O264": 2.08, "Zn51–O93": 2.23, "Zn65–O126": 1.98, "Hf151–O264": 2.44}, "broken_bonds_angstrom": {"Ga2–O215": 3.37, "Zn30–O126": 3.43, "Zn65–O221": 2.95}}]}}, {"charge": "−2", "formation_energy_eV": {"HSE06": 4.26, "HISS": 5.19, "r²SCAN": 2.15}, "in_HSE06": {"net_spin_moment_mu_B": 0, "atoms": [{"atom": "O264", "bonds_angstrom": {"Ga2": 1.858, "Zn30": 2.036, "Hf151": 2.191}, "bond_angles_degrees": [101.7, 115.4, 133.6], "iao_charge": -0.99}, {"atom": "Ga2", "bonds_angstrom": {"O121": 1.823, "O264": 1.858, "O126": 1.864, "O249": 1.909}, "bond_angles_degrees": [91.2, 99.3, 103.1, 115.6, 119.2, 128.0], "iao_charge": 1.01, "iao_charge_in_the_clean_stack": 1.0}, {"atom": "O215", "bonds_angstrom": {"Zn65": 1.937, "Zn63": 1.946, "Ga8": 2.026, "Zn23": 2.031}, "bond_angles_degrees": [86.6, 94.9, 96.5, 114.5, 126.0, 131.1], "iao_charge": -1.23, "iao_charge_in_the_clean_stack": -1.18}, {"atom": "Zn30", "bonds_angstrom": {"O134": 1.898, "O226": 1.935, "O231": 1.955, "O264": 2.036}, "bond_angles_degrees": [96.3, 103.8, 107.8, 109.0, 116.0, 120.6], "iao_charge": 1.49, "iao_charge_in_the_clean_stack": 1.5}, {"atom": "O126", "bonds_angstrom": {"Ga2": 1.864, "Zn65": 1.961, "In18": 2.057}, "bond_angles_degrees": [109.7, 112.4, 122.5], "iao_charge": -1.0, "iao_charge_in_the_clean_stack": -0.95}, {"atom": "Zn51", "bonds_angstrom": {"O193": 1.889, "O252": 1.958, "O197": 2.0, "O93": 2.187}, "bond_angles_degrees": [87.6, 89.0, 89.0, 113.5, 143.7, 144.4], "iao_charge": 1.48, "iao_charge_in_the_clean_stack": 1.48}, {"atom": "O226", "bonds_angstrom": {"Zn30": 1.935, "Zn38": 1.972, "Hf148": 2.116}, "bond_angles_degrees": [108.8, 111.8, 113.0], "iao_charge": -1.19, "iao_charge_in_the_clean_stack": -1.25}, {"atom": "Zn65", "bonds_angstrom": {"O215": 1.937, "O126": 1.961, "O74": 1.98, "O222": 2.066}, "bond_angles_degrees": [89.5, 100.9, 101.2, 108.1, 121.5, 137.6], "iao_charge": 1.49, "iao_charge_in_the_clean_stack": 1.48}], "new_bonds_angstrom": {"Ga2–O264": 1.86, "Ga3–O67": 2.12, "Ga8–O215": 2.03, "Zn30–O264": 2.04, "Zn51–O93": 2.19, "Zn65–O126": 1.96, "Hf151–O264": 2.19}, "broken_bonds_angstrom": {"Ga2–O215": 3.46, "Zn30–O126": 3.33, "Zn51–O226": 2.5, "Zn65–O221": 3.07, "O70–Hf151": 3.19}, "largest_move_of_a_host_atom_angstrom": {"within 5 Å": 1.22, "beyond": 0.85}, "included_correction_for_periodic_images_eV": 0.09, "near_atoms_angstrom": {"O264": [0.59, 0.65, 0.53], "Hf151": [0.53, -0.14, -1.51], "Zn30": [-1.31, 0.29, 1.16], "O263": [0.24, -1.78, -0.37], "O231": [-2.21, 1.1, -0.38], "O260": [-0.06, 1.92, -1.88], "Ga2": [1.88, 0.67, 1.86], "O226": [-1.96, -1.53, 1.34], "O207": [-1.39, -0.95, -2.3], "O255": [2.35, 0.49, -1.69], "In18": [0.71, -2.36, 1.59], "Hf148": [-1.69, -2.53, -0.51], "Zn57": [-1.25, 2.79, -0.52], "O126": [1.35, -0.83, 2.82], "O134": [-1.72, 1.46, 2.6], "Zn54": [1.9, 2.5, -1.93], "Zn27": [-0.28, 2.69, 2.54], "O121": [1.67, 2.32, 2.61], "O197": [-0.63, -3.82, 1.02], "O249": [3.68, 0.03, 1.77], "O252": [-0.27, -2.84, 3.59], "Zn38": [-3.83, -1.58, 1.98], "Zn51": [-1.78, -3.65, 2.64], "Zn65": [2.41, -1.57, 4.3], "O93": [-3.09, -2.29, 3.75], "Zn23": [4.69, 0.15, 3.54], "O215": [3.26, 0.03, 4.97], "O222": [2.96, -3.5, 3.79], "O193": [-3.13, -4.97, 2.75], "O74": [1.55, -2.27, 5.94], "Zn63": [2.41, 1.41, 6.05], "Ga8": [4.77, -0.31, 6.28]}}, "change of HSE06's formation energy in a cell of twice the area, eV": 0.15, "higher_forms_without_the_electronic_search": {"r²SCAN": [{"eV_higher": 0.94, "net_spin_moment_mu_B": 0, "new_bonds_angstrom": {"In18–O264": 2.29, "Zn30–O264": 1.95, "Zn51–O93": 2.3, "Zn65–O126": 1.96, "Hf151–O264": 2.07}, "broken_bonds_angstrom": {"In18–O252": 2.71, "Zn30–O126": 3.43, "Zn51–O226": 2.48, "Zn65–O221": 2.92, "O70–Hf151": 3.17}}, {"eV_higher": 1.18, "net_spin_moment_mu_B": 0, "new_bonds_angstrom": {"Ga2–O264": 1.8, "Ga8–O215": 2.01, "In17–O264": 2.13, "Zn54–O264": 1.95, "Zn65–O249": 2.06, "Hf171–O227": 2.51}, "broken_bonds_angstrom": {"Ga2–O215": 3.13, "In17–O249": 3.14, "Zn54–O69": 3.08, "Zn54–O206": 3.45, "Hf147–O242": 2.96}}]}}], "agreement_of_the_functionals": {"formation_energies_of_one_sign": "4 of 5"}, "run_times": ["r²SCAN relaxation in our DFT code, 36 runs (263 to 264 atoms): 108 to 2,113 s each on 16 vCPUs (AMD EPYC, Intel Xeon, Intel Xeon 6975P-C).", "search of the defect's forms with the learned potential PET-MAD, 2 runs (264 atoms): 288 to 399 s each on 16 vCPUs (Intel Xeon).", "r²SCAN single point with a search for lower states in our DFT code, 7 runs (263 to 264 atoms): 173 to 318 s each on 32 vCPUs (AMD EPYC, Intel Xeon).", "r²SCAN rough single points on the proposed forms in our DFT code, 7 runs (264 atoms): 208 to 370 s each on 16 vCPUs (AMD EPYC, Intel Xeon, Intel Xeon 6975P-C).", "relaxations with a learned potential, and not DFT, 8 runs (264 atoms): 9 to 21 s each on one shared H100.", "HSE06 relaxation in our DFT code, 2 runs (263 to 526 atoms): 42 to 44 s each on one H200.", "HSE06 single point with a search for lower states in our DFT code, 6 runs (263 to 264 atoms): 1,211 to 4,050 s each on 32 vCPUs (AMD EPYC, Intel Xeon).", "HSE06 relaxation in our DFT code, 7 runs (264 atoms): 437 to 2,679 s each on 32 vCPUs (AMD EPYC, Intel Xeon).", "HISS single point with a search for lower states in our DFT code, 5 runs (264 atoms): 84 to 110 s each on one H100.", "HISS single point with a search for lower states in our DFT code (263 atoms): 1,617 s on 32 vCPUs (AMD EPYC).", "TASK single point with a search for lower states in our DFT code, 5 runs (264 atoms): 19 to 21 s each on one H100.", "TASK single point with a search for lower states in our DFT code (263 atoms): 174 s on 32 vCPUs (AMD EPYC).", "HSE06 single point with a search for lower states in our DFT code, 3 runs (264 atoms): 165 to 234 s each on one H100.", "r²SCAN relaxation in our DFT code (263 atoms): 27 s on one H100.", "HSE06 relaxation in our DFT code, 5 runs (527 atoms): 83 to 251 s each on one H100."]}